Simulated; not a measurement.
{"formula": "CsKNpF6", "space_group": "P-31c", "property": "relaxed structure and formation energy", "method": {"name": "r²SCAN+U (U = 1 eV on Np)", "program": "dft", "known_error": "On 18 oxides and halides of Np and Pu in our tests, each left out of the fit of its elements' energies, it missed measured formation enthalpies by 0.04 eV per atom on average, but, partly against estimated enthalpies, it put some halides 0.05 to 0.27 too low."}, "notes": ["A learned potential took the relaxation's first steps, and DFT finished it. No distortion of lower symmetry was looked for, except any that an order of spins or orbitals brings, so the crystal may be unstable against one.", "The values with spin–orbit coupling rest on a further run, with no atom moved and the spins started along c. All the others leave it out.", "The hull is built from a list of measured and predicted phases of these elements, in the same method. Most of those were relaxed by a learned potential and then loosely by DFT, which in a few left the potential's cell as it was.", "The energies of the metals with a U, and of O₂, F₂ and Cl₂, each have a shift that is fitted to measured formation enthalpies.", "In our tests on halides, partly against estimated enthalpies, the method favoured trivalent Np too much, by up to 0.25 eV per atom, which bears on the energy above the hull.", "The formation energy is relative to bcc Cs, bcc K, Np's fitted energy and F₂'s fitted energy.", "Our list of phases has no other structure of this formula, so none was compared.", "The moments on neptunium are the spins alone, without the orbital moment, which opposes the spin and is usually as large or larger. The real moments on neptunium, and their order, may be quite different, or they may vanish.", "Neptunium has no stable isotope, so this crystal is radioactive.", "The formation energy isn't corrected for spin–orbit coupling.", "In our tests on NpO₂ and PuO₂, the gap in r²SCAN+U was 0.9 to 1.4 eV too narrow (against the measured gaps in McCleskey et al., J. Appl. Phys. 113, 013515, 2013).", "With spin–orbit coupling a gap in r²SCAN+U is usually too narrow, so it needn't be nearer the real one than the gap without.", "r²SCAN+U can choose the wrong magnetic order, or give one to a crystal that really has none."], "caution": "Some of these results are doubtful; see the notes after them.", "values": {"formation_energy_eV_per_atom": -3.562, "energy_above_hull_meV_per_atom": 57, "band_gap_eV": 2.96, "gap_is_direct": true, "least_direct_gap_eV": 2.96, "density_g_per_cm3": 3.91, "volume_Å3_per_atom": 24.66, "magnetic_order": "ferromagnetic", "kind_of_order_is_decided_in_this_method": false, "net_moment_μB_per_formula_unit": 3.0, "band_gap_with_spin_orbit_eV": 2.76, "dimensions_of_bonding": 3, "is_polar": false, "nearest_neighbours_Å": {"Np–F": 2.17, "K–F": 2.66, "Cs–F": 3.03}, "neighbours": {"Cs": "6 F at 3.03 Å [CsF₆ octahedron]", "K": "6 F at 2.66 Å", "Np": "6 F at 2.17 Å [NpF₆ octahedron, angles 84 to 93°]", "F": "1 Np at 2.17 Å, 1 K at 2.66 Å and 1 Cs at 3.03 Å"}, "shortest_distances_of_other_pairs_Å": {"K–Np": 3.85}, "lowest_mixture_of_other_formulas": [{"formula": "Cs2NpF6", "space_group": "P-3m1", "share_of_atoms": 0.5, "formation_energy_eV_per_atom": -3.6, "structure_is_from": "OQMD"}, {"formula": "K2NpF6", "space_group": "Immm", "share_of_atoms": 0.5, "formation_energy_eV_per_atom": -3.639, "structure_is_by_analogy": true}], "energy_above_that_mixture_meV_per_atom": 57}, "structure": {"cell": {"a": 6.661, "c": 11.553}, "sites": [["Cs", "2b", 0, 0, 0], ["K", "2c", "1/3", "2/3", 0.25], ["Np", "2d", "2/3", "1/3", 0.25], ["F", "12i", 0.0528, 0.4004, 0.6474]], "relaxed_in": "r²SCAN+U (U = 1 eV on Np)", "before_relaxation": {"source": "a calculated one from the Alexandria database", "space_group": "P-31c", "cell": {"a": 6.722, "c": 11.562}, "sites": [["Cs", "2b", 0, 0, 0], ["K", "2c", "1/3", "2/3", 0.25], ["Np", "2d", "2/3", "1/3", 0.25], ["F", "12i", 0.0568, 0.4017, 0.6472]]}}, "notes_on_the_results": {"notes": ["The lowest orders that were compared lie within 1 meV per magnetic atom of each other, so in this method the crystal would order only below about 10 K, if at all, unless other pairs of spins couple more strongly.", "The magnetic order is undecided, since the lowest states are too close to rank with confidence.", "Occupations of the f shells' natural orbitals, out of 1 for each spin, with U = 1 eV on Np: Np, majority 1.00 × 3, 0.12, 0.11 × 2, 0.00 and minority 0.10, 0.09 × 2, 0.03 × 3, 0.00. These 5f orbitals are found without spin–orbit coupling, which would mix them, so the real states are combinations of them.", "The electrons with a U may settle in several states, and this is the lowest that a search found in this cell.", "The band gap is direct, at M. Both edges of the gap belong to the majority spin."]}, "run_times": {"relaxation_and_ground_state": ["The learned potential PET-OMat, first guess at the structure, which DFT may not use (18 atoms): 15 s on 4 vCPUs (AMD EPYC).", "r²SCAN+U single point, 11 runs (18 atoms): from 25 s (18 k-points, spin-polarised, light settings) to 17 min (32 k-points, spin-polarised) on 4 vCPUs (Intel Xeon), summing to 41 min.", "r²SCAN+U single point, 6 runs (spin-polarised): from 18 s to 87 s (both of those: 36 atoms, 16 k-points, light settings) on 16 vCPUs, summing to 4.9 min.", "r²SCAN+U search for the lowest filling of the orbitals, 2 runs (18 atoms, 12 k-points, spin-polarised, light settings): 27 s to 5.2 min each on 4 vCPUs (Intel Xeon).", "r²SCAN+U relaxation (18 atoms, 32 k-points, spin-polarised, 7 steps): 1.8 min on 16 vCPUs (Intel Xeon).", "r²SCAN+U single point with band energies, 2 runs (18 atoms, 144 k-points, spin-polarised): 49 s (bands at 23 k-points) and 51 s (bands at 38 k-points) on 16 vCPUs (Intel Xeon).", "r²SCAN+U single point with band energies (18 atoms, 18 k-points, bands at 10 k-points, spin-polarised): 61 s on 4 vCPUs (Intel Xeon).", "r²SCAN+U+SOC single point with band energies, 2 runs (18 atoms, 18 k-points): 2.2 min (bands at 10 k-points) and 4.0 min (with a search for the band edges over many further k-points) on 16 vCPUs (Intel Xeon).", "Together these used 7.0 vCPU-hours."]}}